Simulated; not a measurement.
{"formula": "BaRuSn3", "space_group": "I4mm", "property": "Mössbauer parameters", "of": {"nucleus": "119Sn"}, "method": {"name": "r²SCAN", "program": "dft", "known_error": "In our tests its isomer shifts missed 27 measured ones by 0.12 mm/s on average, and its splittings were typically a quarter off, and too large for tin(II)."}, "notes": ["The parameters are for atoms at rest. Velocities are for the γ ray of 23.87 keV. The splitting has the sign of eQVzz, for the excited level's tabulated quadrupole moment Q of −132 mb (Stone, IAEA, INDC(NDS)-0833, 2021). A site's number counts its element's sites in the structure's order.", "The isomer shift is against CaSnO₃ or SnO₂, from the density at the nucleus by a straight line that is fitted to the measured shifts of 27 sites. How well it ranks similar crystals hasn't been tested.", "Spin–orbit coupling is left out, which can move the gradients at and beside Sn. In our tests it moved some heavy elements' by next to nothing, and Bi's in Bi₂Se₃ by over half."], "values": {"sites": {"Sn1": {"isomer_shift_mm_per_s": 2.25, "quadrupole_splitting_mm_per_s": 1.1, "Vzz_1e21_V_per_m2": -13.2, "asymmetry": 0, "Vzz_axis": "along c (towards a neighbouring Ru)"}, "Sn2": {"isomer_shift_mm_per_s": 2.11, "quadrupole_splitting_mm_per_s": -2.52, "Vzz_1e21_V_per_m2": 29.4, "asymmetry": 0.47, "Vzz_axis": "at right angles to c"}}, "mean_isomer_shift_mm_per_s": 2.15}, "structure": {"cell": {"a": 4.905, "c": 11.186}, "sites": [["Ba", "2a", 0, 0, 0], ["Ru", "2a", 0, 0, 0.3403], ["Sn", "2a", 0, 0, 0.5688], ["Sn", "4b", 0, 0.5, 0.2515]], "relaxed_in": "r²SCAN", "starting_structure": "a calculated one from the Alexandria database"}, "ground_state": {"method": "r²SCAN", "program": "dft", "energy_above_hull_meV_per_atom": 53, "magnetic_order": "none"}, "notes_on_the_results": {"notes": ["By Löwdin's projections, Sn1's valence shell holds 1.44 s and 2.57 p electrons, of which the p orbital along the axis of Vzz holds 0.89 electrons, and the two across it 0.84 each on average; Sn2's valence shell holds 1.42 s and 2.54 p electrons, of which the p orbital along the axis of Vzz holds 0.67 electrons, and the two across it 0.93 each on average. These counts move charge from anions to cations, so they compare only between sites with like neighbours, and to about 0.03 electron. In our tests such counts followed large changes of a gradient, but not always those of about 10%. In a few test crystals an s electron was worth about +3.6 mm/s of shift, and a p electron −0.4."]}, "run_times": {"this_property": ["r²SCAN single point with electric field gradients (5 atoms, 3,200 k-points): 19 s on 16 vCPUs (AMD EPYC).", "r²SCAN single point with electric field gradients (5 atoms, 1,600 k-points): 32 s on 4 vCPUs (AMD EPYC).", "r²SCAN single point (5 atoms, 600 k-points): 18 s on 4 vCPUs (AMD EPYC).", "Together these used 8.4 vCPU-minutes."]}}